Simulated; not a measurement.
{"formula": "K2NaAlH6", "space_group": "Fm-3m", "property": "Bader charges", "method": {"name": "r²SCAN, with Bader's analysis of the density", "program": "our DFT code", "known_error": "In our tests on over 100 crystals, our DFT code's and VASP's mean charges of an element differed by 0.01 e in the median, and by about 0.3 e at most, in perchlorates, where our DFT code's match a calculation with all the electrons."}, "notes": ["A Bader charge is not an oxidation state: in a salt it's usually smaller, and in an alloy it also counts how the atoms share the space.", "Our own script averages the atoms' charges, and gives any maximum of the density on a bond between two like atoms of a non-metal or metalloid to those atoms.", "The remaining notes are on the crystal's structure and ground state.", "The gap in r²SCAN is typically 20 to 30% too narrow, by our tests."], "values": {"mean_charges_e": {"K": 0.8, "Na": 0.82, "Al": 2.35, "H": -0.8}, "mean_basin_volumes_Å3": {"K": 19.8, "Na": 9.4, "Al": 4.7, "H": 12.7}}, "structure": {"cell": {"a": 8.043}, "sites": [["K", "8c", 0.25, 0.25, 0.25], ["Na", "4a", 0, 0, 0], ["Al", "4b", 0.5, 0.5, 0.5], ["H", "24e", 0.2807, 0, 0]], "relaxed_in": "r²SCAN", "starting_structure": "a calculated one from the Materials Project"}, "ground_state": {"method": "r²SCAN", "program": "our DFT code", "energy_above_hull_meV_per_atom": 0, "magnetic_order": "none"}, "run_times": {"this_property": ["Our DFT code, r²SCAN single point with Bader charges (10 atoms, 7×7×7 k-mesh): 7 s on 4 vCPUs (Intel Xeon)."]}}